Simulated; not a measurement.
{"formula": "Lu2Mo3Si4", "space_group": "Pnma", "property": "relaxed structure and formation energy", "method": {"name": "r²SCAN", "program": "dft", "known_error": "On alloys and other crystals with few anions or none in our tests, it missed measured formation enthalpies by 0.05 eV per atom and volumes by 1.5% on average. Its competing phases and elements may have used any of our builds. Put on one zero, their energies agreed within 0.13 meV per atom in nine of ten, but about one magnetic run in fifty ended in another state."}, "notes": ["A learned potential took the relaxation's first steps, and DFT finished it. No distortion of lower symmetry was looked for, except any that an order of spins or orbitals brings, so the crystal may be unstable against one.", "The hull is built from a list of measured and predicted phases of these elements, in the same method. Most of those were relaxed by a learned potential and then loosely by DFT, which in a few left the potential's cell as it was.", "In our tests the cohesive energies of 22 transition metals missed by 0.4 eV per atom on average, and a compound carries its elements' errors in proportion.", "A label such as Mo1 counts that element's sites, in the structure's order.", "The formation energy is relative to hcp Lu (ferromagnetic in r²SCAN, unlike the real metal; the moments lower that metal by about 25 meV per Lu atom), bcc Mo and diamond Si."], "caution": "Some of these results are doubtful; see the notes after them.", "values": {"formation_energy_eV_per_atom": -0.721, "energy_above_hull_meV_per_atom": 0, "cohesive_energy_eV_per_atom": 5.63, "band_gap_eV": 0.0, "states_at_fermi_level_per_eV_per_atom": 0.24, "unenhanced_sommerfeld_coefficient_mJ_per_K2_per_mol_of_atoms": 0.57, "density_g_per_cm3": 8.56, "volume_Å3_per_atom": 16.17, "magnetic_order": "none", "dimensions_of_bonding": 3, "is_polar": false, "nearest_neighbours_Å": {"Si–Si": 2.5, "Mo–Si": 2.51, "Lu–Si": 2.75}, "neighbours": {"Lu": "7 Si at 2.75 to 3.00 Å, 4 Mo (1 at 3.19 and 3 at 3.20 Å) and 3 Lu (1 at 3.33 and 2 at 3.50 Å)", "Mo1": "6 Si at 2.58 to 2.70 Å, 4 Mo (2 at 2.99 and 2 at 3.02 Å) and 4 Lu at 3.20 Å", "Mo2": "6 Si at 2.51 to 2.62 Å, 3 Mo (1 at 2.99, 1 at 3.02 and 1 at 3.22 Å) and 2 Lu at 3.19 and 3.20 Å", "Si1": "6 Mo at 2.52 to 2.70 Å, 1 Si at 2.53 Å and 2 Lu at 2.87 Å", "Si2": "1 Si at 2.53 Å, 4 Mo (1 at 2.58, 2 at 2.62 and 1 at 2.66 Å) and 4 Lu (2 at 2.77 and 2 at 2.82 Å)", "Si3": "1 Si at 2.50 Å, 4 Mo at 2.51 to 2.62 Å and 4 Lu at 2.75 to 3.00 Å"}, "lowest_mixture_of_other_formulas": [{"formula": "Mo5Si3", "space_group": "I4/mcm", "share_of_atoms": 0.508, "formation_energy_eV_per_atom": -0.399, "structure_is_from": "the Materials Project"}, {"formula": "LuSi", "space_group": "Cmcm", "share_of_atoms": 0.444, "formation_energy_eV_per_atom": -0.848, "structure_is_from": "the Materials Project"}, {"formula": "MoSi2", "space_group": "I4/mmm", "share_of_atoms": 0.048, "formation_energy_eV_per_atom": -0.471, "structure_is_from": "the Materials Project"}], "energy_above_that_mixture_meV_per_atom": -119}, "structure": {"cell": {"a": 6.64, "b": 12.771, "c": 6.863}, "sites": [["Lu", "8d", 0.0023, 0.0938, 0.1686], ["Mo", "4c", 0.1656, 0.25, 0.4963], ["Mo", "8d", 0.1699, 0.6239, 0.3328], ["Si", "4c", 0.0345, 0.25, 0.8688], ["Si", "4c", 0.3006, 0.25, 0.132], ["Si", "8d", 0.1609, 0.046, 0.5397]], "relaxed_in": "r²SCAN", "before_relaxation": {"source": "a calculated one from the Materials Project", "space_group": "Pnma", "cell": {"a": 6.698, "b": 12.85, "c": 6.916}, "sites": [["Lu", "8d", 0.0029, 0.0935, 0.1686], ["Mo", "4c", 0.1661, 0.25, 0.496], ["Mo", "8d", 0.1704, 0.6245, 0.3339], ["Si", "4c", 0.0338, 0.25, 0.8696], ["Si", "4c", 0.3011, 0.25, 0.1329], ["Si", "8d", 0.1613, 0.0463, 0.5399]]}}, "notes_on_the_results": {"notes": ["The states at the Fermi level are averaged over about 0.1 eV. Its bands overlap so little that this average may be what gives it most of them, so they and the Sommerfeld coefficient are only rough.", "Learned potentials relaxed some other structures of this formula and put them higher, and DFT didn't calculate them, so one may still be lower. The nearest is in space group P2_1/c, and is estimated to lie about 20 meV per atom higher.", "The relaxed crystal is itself among the listed phases, one from the Materials Project, and the Materials Project or the COD lists a sample in its space group.", "No lower state came from starting with parallel spins.", "It has no gap, as the valence and conduction bands overlap, by at least 0.12 eV."]}, "run_times": {"relaxation_and_ground_state": ["The learned potential PET-MAD, first guess at the structure, which DFT may not use (36 atoms): 12 s on 4 vCPUs (AMD EPYC).", "r²SCAN single point, 5 runs (36 atoms): from 15 s (18 k-points, spin-polarised) to 36 s (64 k-points, spin-polarised, light settings) on 16 vCPUs, summing to 2.1 min.", "r²SCAN relaxation (36 atoms, 64 k-points, 5 steps): 28 s on 16 vCPUs (AMD EPYC).", "r²SCAN single point with band energies, 3 runs (36 atoms, 72 k-points): from 23 s (bands at 10 k-points) to 56 s (bands at 107 k-points) on 16 vCPUs (AMD EPYC), summing to 1.9 min.", "Together these used 73 vCPU-minutes."]}}